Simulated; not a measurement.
{"formula": "CaPd2Sn3", "space_group": "C2/m", "property": "relaxed structure and formation energy", "method": {"name": "r²SCAN", "program": "dft", "known_error": "On alloys and other crystals with few anions or none in our tests, it missed measured formation enthalpies by 0.05 eV per atom and volumes by 1.5% on average. Its competing phases and elements may have used any of our builds. Put on one zero, their energies agreed within 0.13 meV per atom in nine of ten, but about one magnetic run in fifty ended in another state."}, "notes": ["The values with spin–orbit coupling rest on a further run, with no atom moved. All the others leave it out.", "The hull is built from a list of measured and predicted phases of these elements, in the same method. Most of those were relaxed by a learned potential and then loosely by DFT, which in a few left the potential's cell as it was.", "In our tests the cohesive energies of 22 transition metals missed by 0.4 eV per atom on average, and a compound carries its elements' errors in proportion.", "The states at the Fermi level are averaged over about 0.1 eV.", "A label such as Ca1 counts that element's sites, in the structure's order.", "The formation energy is relative to fcc Ca, fcc Pd (ferromagnetic in r²SCAN, unlike the real metal; the moments lower that metal by about 10 meV per Pd atom) and grey Sn.", "Our list of phases has no other structure of this formula, so none was compared.", "r²SCAN puts grey tin, the reference for Sn, about 0.1 eV per atom too far below white tin, the metal (against the real difference in Mehl et al., arXiv:2010.07168). So a metal's formation energy can be about 0.1 eV too high for each Sn atom, as our fit to measured intermetallics also finds, with a wide scatter. That changes its energy above the hull only where elemental Sn is a competing phase."], "caution": "Some of these results are doubtful; see the notes after them.", "structure": {"cell": {"a": 17.712, "b": 4.386, "c": 11.266, "beta": 110.8}, "sites": [["Ca", "2a", 0, 0, 0], ["Ca", "4i", 0.1593, 0, 0.6995], ["Pd", "4i", 0.1963, 0, 0.1262], ["Pd", "4i", 0.3635, 0, 0.5573], ["Pd", "4i", 0.4735, 0, 0.2099], ["Sn", "2d", 0, 0.5, 0.5], ["Sn", "4i", 0.0352, 0, 0.3415], ["Sn", "4i", 0.2168, 0, 0.3798], ["Sn", "4i", 0.3221, 0, 0.0434], ["Sn", "4i", 0.3782, 0, 0.8158]], "relaxed_in": "r²SCAN", "before_relaxation": {"source": "a guess, made by putting other elements into a known structure and scaling its cell", "space_group": "C2/m", "cell": {"a": 18.055, "b": 4.538, "c": 10.889, "beta": 105.36}, "sites": [["Ca", "2a", 0, 0, 0], ["Ca", "4i", 0.1514, 0, 0.7048], ["Pd", "4i", 0.2038, 0, 0.0998], ["Pd", "4i", 0.354, 0, 0.5571], ["Pd", "4i", 0.4941, 0, 0.2423], ["Sn", "2d", 0, 0.5, 0.5], ["Sn", "4i", 0.0512, 0, 0.3601], ["Sn", "4i", 0.2207, 0, 0.3697], ["Sn", "4i", 0.3507, 0, 0.0593], ["Sn", "4i", 0.3635, 0, 0.8103]]}}, "values": {"formation_energy_eV_per_atom": -0.553, "energy_above_hull_meV_per_atom": 81, "cohesive_energy_eV_per_atom": 3.9, "band_gap_eV": 0.0, "states_at_fermi_level_per_eV_per_atom": 0.32, "unenhanced_sommerfeld_coefficient_mJ_per_K2_per_mol_of_atoms": 0.75, "density_g_per_cm3": 7.42, "volume_Å3_per_atom": 22.72, "magnetic_order": "none", "formation_energy_with_spin_orbit_eV_per_atom": -0.548, "band_gap_with_spin_orbit_eV": 0.0, "states_at_fermi_level_with_spin_orbit_per_eV_per_atom": 0.32, "dimensions_of_bonding": 3, "is_polar": false, "nearest_neighbours_Å": {"Pd–Sn": 2.66, "Ca–Sn": 3.25}, "neighbours": {"Ca1": "6 Sn (4 at 3.25 and 2 at 3.67 Å) and 6 Pd (2 at 3.26 and 4 at 3.38 Å) [4 more Sn at 4.01 Å]", "Ca2": "10 Sn at 3.31 to 3.92 Å and 6 Pd (2 at 3.41, 2 at 3.54 and 2 at 3.62 Å) [1 more Sn at 4.08 Å]", "Pd1": "6 Sn at 2.70 to 2.85 Å and 3 Ca (1 at 3.26 and 2 at 3.41 Å)", "Pd2": "7 Sn at 2.66 to 2.84 Å, 1 Pd at 3.13 Å and 2 Ca at 3.54 Å", "Pd3": "5 Sn (4 at 2.66 to 2.74 and 1 at 3.13 Å), 1 Pd at 3.13 Å and 4 Ca (2 at 3.38 and 2 at 3.62 Å)", "Sn1": "4 Pd (2 at 2.71 and 2 at 3.13 Å), 4 Sn at 3.03 Å and 4 Ca at 3.65 Å", "Sn2": "4 Pd (2 at 2.66 and 2 at 2.81 Å), 3 Sn (2 at 3.03 and 1 at 3.09 Å) and 3 Ca (1 at 3.31, 1 at 3.67 and 1 at 3.85 Å) [2 more Sn at 3.50 Å]", "Sn3": "4 Pd (1 at 2.66, 1 at 2.75 and 2 at 2.84 Å), 5 Sn (1 at 3.09, 2 at 3.14 and 2 at 3.36 Å) and 2 Ca at 3.44 Å [1 more Ca at 4.08 Å]", "Sn4": "4 Pd (1 at 2.67, 1 at 2.70 and 2 at 2.85 Å), 3 Sn (1 at 3.06 and 2 at 3.24 Å) and 5 Ca (2 at 3.55, 1 at 3.92 and 2 at 4.01 Å)", "Sn5": "4 Pd (1 at 2.74, 2 at 2.76 and 1 at 2.83 Å), 5 Sn (1 at 3.06, 2 at 3.14 and 2 at 3.50 Å) and 3 Ca (2 at 3.25 and 1 at 3.63 Å)"}, "lowest_mixture_of_other_formulas": [{"formula": "Ca2Pd3Sn5", "space_group": "Cmc2_1", "share_of_atoms": 0.833, "formation_energy_eV_per_atom": -0.661, "structure_is_from": "Alexandria"}, {"formula": "PdSn", "space_group": "Pnma", "share_of_atoms": 0.167, "formation_energy_eV_per_atom": -0.503, "structure_is_from": "the Materials Project"}], "energy_above_that_mixture_meV_per_atom": 81}, "notes_on_the_results": {"notes": ["DFT reaches this structure both by itself and after a learned potential has taken the relaxation's first steps. No distortion of lower symmetry was looked for, except any that an order of spins or orbitals brings, so the crystal may be unstable against one.", "The crystal's relaxation moved far from the starting structure.", "No lower state came from starting with parallel spins."]}, "run_times": {"relaxation_and_ground_state": ["The learned potential PET-MAD, first guess at the structure, which DFT may not use (18 atoms): 12 s on 4 vCPUs (AMD EPYC).", "r²SCAN single point, 2 runs (18 atoms, spin-polarised): 44 s (24 k-points) and 45 s (25 k-points) on 4 vCPUs (Intel Xeon).", "r²SCAN single point, 4 runs (18 atoms): from 12 s (96 k-points, light settings) to 40 s (240 k-points) on 16 vCPUs (Intel Xeon), summing to 94 s.", "r²SCAN relaxation, 4 runs (18 atoms): from 10 s (36 k-points, 2 steps) to 52 s (240 k-points, 4 steps) on 16 vCPUs (Intel Xeon), summing to 2.4 min.", "r²SCAN single point with band energies (18 atoms, 120 k-points, bands at 178 k-points): 66 s on 16 vCPUs (Intel Xeon).", "r²SCAN single point with density of states (18 atoms, 60 k-points, 480-point k-mesh for the density of states): 39 s on 16 vCPUs (Intel Xeon).", "r²SCAN+SOC single point with density of states (18 atoms, 60 k-points, 480-point k-mesh for the density of states): 2.8 min on 16 vCPUs (Intel Xeon).", "Together these used 2.4 vCPU-hours."]}}